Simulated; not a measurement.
{"kind": "the pinning of a ferroelectric domain wall by a point defect", "material": "HfO₂", "phase": "the polar orthorhombic phase (Pca2₁), with its long axis a, its polar and spacer layers of oxygen stacked along b, and its polar axis c. Its non-polar parent is taken as the cubic fluorite", "condition": "on its own relaxed lattice", "wall": "head-to-tail 90° wall on (011), a twin that exchanges b and c, by the operation (a,c,b)", "domains": "B is A under the operation (a,c,b) about a cation's site of the cubic fluorite. The tetragonal pattern is the oxygen columns' alternating shift along a.", "route": "As the wall moves, each oxygen stays within its own tetrahedron of cations.", "defect": "a proton bound to O, with a charge of +1", "site": "at (0.25, 0.75, 0.25) of the non-polar parent's cell. The oxygen's site has 3 cation neighbours in A and 4 in B", "method": "Plane-wave PAW DFT at 0 K, with no applied field and no zero-point energy, in our DFT code, whose builds are named with the runs below. The main method is r²SCAN+rVV10, on whose forces the structures were relaxed. The periodic cell has 264 sites and two walls, and is 39 Å long. Its vectors are held at the clean cell's, midway through a step. The defect repeats every 8.8 Å along the wall, one to 74 Å², and every energy is for that area. A uniform background balances its charge, with no correction. Its images make a charged sheet, whose field can attract a wall that is more polarisable than a domain. One wall was put at 4 places, 3.6 Å apart. At each, the defect began on its own site, wherever the switching had carried that, and its diffusion wasn't searched. Deep in a domain the defect lies 11.8 Å or more from either wall. Each time DFT relaxed it, the learned potential PET-MAD then relaxed 11 shaken copies, and DFT tried the lowest other forms that it found, and those from the wall's other places, if any. PET-MAD also relaxed up to 16 starts each time with one nearby oxygen moved by about 1 Å. DFT tried up to three low forms from those, and any like forms from the other places, short of a hop, which lowered none of the structures. Switching carries the defect along, and a wall that leaves it behind wasn't calculated. A wall's stated distance leaves out any slide or lean of under a fifth of a step. At its lowest place, the host's moves and any empty site count from a clean cell whose wall lies only about there, which can shift them by 0.1 Å or more. A climbing elastic band joins each place to the next. It began on the clean wall's path, and on another too where PET-MAD found a lower one from other orders of the moving rows. The values in r²SCAN, PBEsol, LDA and HSE06 are single points on the main method's structures, stretched to each one's own lattice, which tend to agree better than separate relaxations would. Our DFT code's energies are on a shifted 2×2×1 k-mesh, at a cutoff of 540 eV (510 in HSE06). Its search for lower electronic states was on for each of those points, which were closed shells, without spin.", "numerical_checks": "For 55 cases in AlN, GaN and ZnO, a cell of 1.5 or 2 times the area, with longer columns, changed 54 bindings by 0.012 eV on average (7% of their mean size, and 0.15 eV at most, though some under 0.04 eV rose by half or more), and one by 0.22 eV, or 46% (GaN's N vacancy with a charge of +3, which took another form in the wider cell). But the barrier through the defect, less the clean wall's, fell in 46 of the 47 that have one, on average by about 100% of its mean size, and in nine enough to change its sign. For three defects in PbTiO₃, at 2.25 times the area, those two changes were 27% and 87%. For six at HfO₂'s Pbca wall, at twice the area, they were 7% and 104%, and for a charged vacancy the second changed sign. At another of HfO₂'s (010) walls three bindings fell by 8 to 38%, most for a charged vacancy that had held the wall partway through a step. So barriers, and such bindings, hold only for the cell that is named. Other walls of fluorites, and the niobates, hadn't been compared so. In 16 cases VASP's bindings on the same structures differed by 4% on average. Three times as many shaken copies changed none of 15 defects in AlN, HfO₂ and PbTiO₃ by over 1 meV, but shakes can miss a lower form altogether. Only fluorites can have had such starts, and the method says if they did. ", "lab_check": "No measured wall energy, barrier or binding energy was found for HfO₂ or ZrO₂, so these values are unchecked. Of the first twelve 180° walls calculated in Hf₀.₅Zr₀.₅O₂, the main method's lowest is the one that is locally Pbca, which is the one that has been imaged (PMC8814215). That is a weak test, since earlier calculations agree. A preprint's line scans find more La at two of HfO₂'s walls than in the domains (arXiv:2603.15041), and our mark, set beforehand, was that La paired with a vacancy binds by over 0.05 eV at more than half of the walls. It does so at four of the six that were calculated, one of them by only 0.07 eV, and the other two give no binding, since the vacancy hops. That too is weak, as it tests only a sign, and our rule for telling a hop was settled after those runs.", "doubts": ["Some of these results are doubtful; see the notes after them."], "frame": "The wall lies in the xy plane, with the domain A above it and B below, and a step moves it upwards, so that B grows. From the non-polar parent, A's cations are shifted against its anions towards +x, and B's towards −x, and at a 90° wall both towards +z as well. A row is a line of atoms along x.", "clean_wall's_barrier_eV": {"r²SCAN+rVV10": 0.069, "r²SCAN": 0.064, "PBEsol": 0.079, "LDA": 0.088, "HSE06": 0.06}, "as_the_wall_passes": {"states": ["defect deep in A", "wall 6.0 Å below the proton's anion", "top of band 1", "wall 2.4 Å below the proton's anion", "top of band 2", "wall 4.7 Å above the proton's anion", "defect deep in B, after a hop"], "energies_eV": {"r²SCAN+rVV10": [0.0, -0.066, -0.03, -0.041, 0.925, 0.696, 0.031], "r²SCAN": [0.0, -0.051, -0.027, -0.038, 0.895, 0.688, 0.033], "PBEsol": [0.0, -0.05, -0.013, -0.038, 0.847, 0.601, 0.029], "LDA": [0.0, -0.065, -0.013, -0.04, 0.87, 0.585, 0.028], "HSE06": [0.0, -0.054, -0.037, -0.049, 0.9, 0.703, 0.035]}}, "in_r²SCAN+rVV10": {"clean_wall_energy_mJ_per_m2": 348, "single_domain": {"lattice_Å": {"a": 5.231, "b": 5.018, "c": 5.043}, "change_of_polarisation_as_the_wall_passes_by_Berry_phases_µC_per_cm2": 76.6}, "deep_in_A": {"a proton bound to O": {"distances_to_the_nearest_counter_ions_Å": [0.97, 1.95], "Bader_charge": 0.57}, "furthest_move_of_a_host_atom": "Hf, by 0.17 Å"}, "deep_in_B": {"note": "The defect has left its named site here."}, "at_the_lowest_of_the_wall's_places": {"a proton bound to O": {"distances_to_the_nearest_counter_ions_Å": [0.97, 1.96], "Bader_charge": 0.57}, "furthest_move_of_a_host_atom": "Hf, by 0.19 Å"}}, "from_the_last_filled_level_to_the_first_empty_one_on_the_k-mesh_deep_in_A_deep_in_B_and_at_the_lowest_place_eV": {"about": "The charged sheet bends the bands across this cell, which can narrow these by 1 eV or more, and in a squat cell its images can widen them. So they're neither the crystal's gap nor a lone defect's level.", "r²SCAN+rVV10": [4.68, 4.65, 4.76], "HSE06": [5.77, 5.74, 5.85], "with_the_walls_and_no_defect": {"r²SCAN+rVV10": 4.98, "HSE06": 6.11}}, "structure_in_r²SCAN+rVV10": {"about": "The atoms within 3.9 Å of the defect at the lowest of the wall's places, in Å from it.", "atoms": ["H 0.000 0.000 0.000", "O 0.616 -0.736 -0.161", "O -0.286 1.047 1.629", "O 1.162 1.775 -0.643", "Hf 1.307 -0.306 1.993", "O -2.083 1.269 -0.122", "Hf 1.421 0.095 -1.994", "O -0.591 0.579 -2.360", "O -0.547 -1.541 1.918", "Hf -0.572 -2.652 0.090", "O -2.374 -1.347 0.163", "Hf -0.512 2.688 0.077", "Hf -2.187 0.032 1.758", "Hf -2.308 -0.288 -1.695", "O -1.073 -2.043 -1.884", "O 2.936 0.559 1.163", "O 2.440 -2.044 1.655", "O 2.880 -1.496 -1.617", "O 1.167 -3.393 -0.593", "O -1.071 3.205 -1.887", "Hf 3.114 2.321 -0.042"]}, "notes_on_the_results": {"doubts": ["In 1 of the 7 states, which are marked below, the proton has left the named anion. Their energies include that hop, so no binding, barrier or difference between the domains is given that would rest on them.", "The potential steps by 0.10 V at the wall, and the periodic cell distorts that, which can move this charged defect's energies by about 0.05 eV.", "At 1 of its places the flat wall was no minimum, and all or part of it moved with no barrier.", "The lowest place is at an end of the range, so a deeper one may lie beyond it."]}, "run_times": ["r²SCAN+rVV10 relaxation of the unit cell in our DFT code, with starts or steps proposed by the learned potential PET-MAD, and its Berry phases (12 atoms): 73 s on 8 vCPUs (AMD EPYC).", "r²SCAN+rVV10 relaxations and elastic bands of a clean wall in our DFT code, with starts or steps proposed by the learned potential PET-MAD (132 atoms): 3,622 s on 8 vCPUs (AMD EPYC).", "r²SCAN+rVV10 single points in our DFT code, with a search for lower electronic states (132 atoms): 1,053 s on 8 vCPUs (AMD EPYC).", "r²SCAN+rVV10 relaxations and elastic bands of the clean wall in the defect's cell, in our DFT code, with starts or steps proposed by the learned potential PET-MAD (264 atoms): 4,125 s on 32 vCPUs (AMD EPYC).", "r²SCAN+rVV10 relaxations of the defect with the wall at one place, in our DFT code, with starts or steps proposed by the learned potential PET-MAD, 6 runs (265 atoms): 989 to 3,410 s each on 16 vCPUs (AMD EPYC, Intel Xeon, Intel Xeon Platinum 8259CL).", "r²SCAN+rVV10 relaxations in our DFT code, where the defect's forms at the wall's places differed, from each other's (265 atoms): 4,587 s on 16 vCPUs (Intel Xeon).", "a search by the learned potential PET-MAD for forms of the defect with one anion moved far, and r²SCAN+rVV10 relaxations in our DFT code of any low ones, 6 runs (265 atoms): 198 to 514 s each on 16 vCPUs (AMD EPYC, Intel Xeon).", "r²SCAN+rVV10 elastic bands of one step of the wall, in our DFT code, with starts or steps proposed by the learned potential PET-MAD, 2 runs (265 atoms): 3,017 to 7,537 s each on 16 vCPUs (AMD EPYC, Intel Xeon).", "r²SCAN+rVV10 single points in our DFT code, with a search for lower electronic states, 2 runs (264 to 265 atoms): 2,126 to 3,876 s each on 16 vCPUs (AMD EPYC).", "r²SCAN relaxation of the unit cell in our DFT code, with starts or steps proposed by the learned potential PET-MAD, and its Berry phases (12 atoms): 61 s on 8 vCPUs (AMD EPYC).", "r²SCAN single points in our DFT code, with a search for lower electronic states, 2 runs (264 to 265 atoms): 1,973 to 3,744 s each on 16 vCPUs (AMD EPYC, Intel Xeon).", "PBEsol relaxation of the unit cell in our DFT code, with starts or steps proposed by the learned potential PET-MAD, and its Berry phases (12 atoms): 63 s on 8 vCPUs (AMD EPYC).", "PBEsol single points in our DFT code, with a search for lower electronic states, 2 runs (264 to 265 atoms): 509 to 924 s each on 16 vCPUs (AMD EPYC).", "LDA relaxation of the unit cell in our DFT code, with starts or steps proposed by the learned potential PET-MAD, and its Berry phases (12 atoms): 55 s on 8 vCPUs (AMD EPYC).", "LDA single points in our DFT code, with a search for lower electronic states, 2 runs (264 to 265 atoms): 508 to 1,174 s each on 16 vCPUs (AMD EPYC, Intel Xeon).", "HSE06 relaxation of the unit cell in our DFT code, with starts or steps proposed by the learned potential PET-MAD (12 atoms): 63 s on 8 vCPUs (AMD EPYC).", "HSE06 single points in our DFT code, with a search for lower electronic states (264 atoms): 263 s on one H100.", "HSE06 single points in our DFT code, with a search for lower electronic states (265 atoms): 10,917 s on 60 vCPUs (AMD EPYC)."]}